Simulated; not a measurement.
{"formula": "Rh3InGa2", "space_group": "P4/mmm", "property": "optical response and colour of a metal", "method": {"name": "r²SCAN", "program": "dft", "known_error": "In our tests on 21 metals, its reflectance near 633 nm missed the measured one by 4 percentage points in the median, but by 19 to 28 in copper, TiN and AuAl₂, and in an earlier test by 38 in VN."}, "notes": ["The spectrum is that of independent particles, without local fields or spin–orbit coupling. The free electrons' damping isn't calculated, but taken as 0.1 eV. The transitions between bands are smeared by 0.1 eV, and their lifetimes, which would smooth peaks and dips, are left out.", "A reflectance is a flat surface's at normal incidence, and the colour is that of its mirror reflection in daylight. They and ε are means over polarisations. The film is free-standing and has that mean ε, and the sunlight is AM1.5G. The sphere is far smaller than the wavelength, and a value for a range is a mean over photon energy.", "The lowest plasmon is taken as the first energy at which ε₁ rises through zero with an ε₂ under 2, or under 5 if that zero is sharp. The strongest peak of energy loss can lie far higher. Over 8 eV ε₁ often grazes zero, so the plasmon can be many eV wide, and another zero could have counted. Its energy hasn't been tested against measurement."], "values": {"unscreened_plasma_energy_of_free_electrons_eV": 5.17, "least_unscreened_plasma_energy_over_polarisations_eV": 4.94, "polarisation_of_plasmon_and_onset": "along c", "lowest_plasmon_eV": 18.43, "interband_onset_eV": null, "reflectance_percent": {"450 nm": 47, "550 nm": 48, "633 nm": 49, "650 nm": 50}, "permittivity_at_633_nm": {"ε1": 1.9, "ε2": 16}, "interband_ε2": {"0.5 eV": 19, "0.75 eV": 22, "1 eV": 21, "1.25 eV": 20, "1.5 eV": 19, "2 eV": 15, "3 eV": 12, "5 eV": 5.6}, "colour_CIELAB": {"L*": 75, "a*": 1, "b*": 2, "C*": 2}, "sunlight_absorbed_by_an_opaque_piece_percent": 46, "daylight_through_a_10_nm_film_percent": 28, "width_of_hyperbolic_range_eV": 0.0, "absorption_of_a_small_sphere_in_water_um2_per_um3": {"400 to 700 nm": 17, "700 to 1350 nm": 6.7}, "mean_interband_ε2_from_800_to_2500_nm": 21}, "structure": {"cell": {"a": 2.988, "c": 9.753}, "sites": [["Rh", "1a", 0, 0, 0], ["Rh", "2g", 0, 0, 0.3068], ["In", "1d", 0.5, 0.5, 0.5], ["Ga", "2h", 0.5, 0.5, 0.1579]], "relaxed_in": "r²SCAN", "starting_structure": "a calculated one from the Alexandria database"}, "ground_state": {"method": "r²SCAN", "program": "dft", "energy_above_hull_meV_per_atom": 1, "magnetic_order": "none"}, "notes_on_the_results": {"notes": ["The free electrons' plasma energy is 5.17 eV (4.9 across c and 5.6 along c). The plasmon is given for light polarised along c, where the crystal conducts best. That polarisation's ε₁ first rises through zero at 2.26 eV, but with an ε₂ of 13 that is too damped to count as a plasmon. The lowest zero that is sharp, or has little loss, is the plasmon at 18.43 eV.", "Up to 8 eV, the mean ε₂ of the transitions between bands has local peaks of 22 at 0.7 eV and 11 at 7.0 eV. For light polarised along c, the ε₂ of the transitions between bands is already over 1 at 0.3 eV, the lowest energy that is looked at, so no onset is given. A clear window, in which it stays under 1 just above the plasmon, is looked for only where the plasmon lies under 5 eV.", "At 633 nm, by axis, ε is 5.2 + 16i across c and −4.7 + 15i along c. Depending on the polarisation, it reflects 46% across c and 56% along c, a contrast of 10 points.", "Between 0.5 and 5 eV, a small sphere of it in water absorbs with its most prominent peak at 4.22 eV, where its cross-section for each volume is 47 μm² per μm³ and ε is 0.28 + 7.8i for the polarisation that absorbs most. The sphere's plasmon needs ε₁ near −3.5 and a small ε₂.", "From 1.02 eV to 2.26 eV, ε₁ is negative for one polarisation and positive for another, and that is the widest of several such stretches. But to count as hyperbolic it has to be larger in size than ε₂ in both, and no such range is 0.05 eV wide. Within that stretch it comes nearest at 1.96 eV, where ε is 5.2 + 16i across c and −4.7 + 14i along c."]}, "run_times": {"this_property": ["r²SCAN single point with independent-particle optics (6 atoms, 726 k-points, 363-point k-mesh for the optics, 89 bands, k·p interpolation between the k-points): 55 s on 4 vCPUs (AMD EPYC)."]}}